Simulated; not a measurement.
{"formula": "K4IO6", "space_group": "R-3c", "property": "relaxed structure and formation energy", "method": {"name": "r²SCAN", "program": "dft", "known_error": "On oxides and halides in our tests, it missed measured formation enthalpies by 0.07 eV per atom and volumes by 1% on average. Its competing phases and elements may have used any of our builds. Put on one zero, their energies agreed within 0.13 meV per atom in nine of ten, but about one magnetic run in fifty ended in another state."}, "notes": ["A learned potential took the relaxation's first steps, and DFT finished it. No distortion of lower symmetry was looked for, except any that an order of spins or orbitals brings, so the crystal may be unstable against one.", "The values with spin–orbit coupling rest on a further run, with no atom moved and the spins started along c. All the others leave it out.", "The hull is built from a list of measured and predicted phases of these elements, in the same method. Most of those were relaxed by a learned potential and then loosely by DFT, which in a few left the potential's cell as it was.", "The states at the Fermi level are averaged over about 0.1 eV.", "A label such as K1 counts that element's sites, in the structure's order.", "The formation energy is relative to bcc K, solid I₂ and O₂ molecules.", "Our list of phases has no other structure of this formula, so none was compared.", "Without a U, r²SCAN can turn an insulating oxide or halide with moments into a metal.", "r²SCAN can give a metal moments that are too large, or that the real one lacks, and can choose the wrong order."], "caution": "Some of these results are doubtful; see the notes after them.", "values": {"formation_energy_eV_per_atom": -1.228, "energy_above_hull_meV_per_atom": 39, "cohesive_energy_eV_per_atom": 3.2, "band_gap_eV": 0.0, "states_at_fermi_level_per_eV_per_atom": 0.52, "unenhanced_sommerfeld_coefficient_mJ_per_K2_per_mol_of_atoms": 1.23, "density_g_per_cm3": 3.23, "volume_Å3_per_atom": 17.75, "magnetic_order": "ferromagnetic", "kind_of_order_is_decided_in_this_method": false, "net_moment_μB_per_formula_unit": 1.0, "formation_energy_with_spin_orbit_eV_per_atom": -1.22, "band_gap_with_spin_orbit_eV": 0.0, "states_at_fermi_level_with_spin_orbit_per_eV_per_atom": 0.52, "dimensions_of_bonding": 3, "is_polar": false, "nearest_neighbours_Å": {"I–O": 1.89, "K–O": 2.66}, "neighbours": {"K1": "6 O at 2.66 Å", "K2": "8 O (2 at 2.80, 2 at 2.81 and 4 at 2.97 Å)", "I": "6 O at 1.89 Å [IO₆ octahedron]", "O": "1 I at 1.89 Å and 5 K at 2.66 to 2.97 Å"}, "shortest_distances_of_other_pairs_Å": {"K–K": 3.56}, "lowest_mixture_of_other_formulas": [{"formula": "K3IO5", "space_group": "P3_121", "share_of_atoms": 0.545, "formation_energy_eV_per_atom": -1.256, "structure_is_by_analogy": true}, {"formula": "K5IO6", "space_group": "C2/m", "share_of_atoms": 0.364, "formation_energy_eV_per_atom": -1.368, "structure_is_by_analogy": true}, {"formula": "KO2", "space_group": "P2_1/c", "share_of_atoms": 0.091, "formation_energy_eV_per_atom": -0.941, "structure_is_from": "the Materials Project"}], "energy_above_that_mixture_meV_per_atom": 39}, "structure": {"cell": {"a": 10.2, "c": 13.001}, "sites": [["K", "6a", 0, 0, 0.25], ["K", "18e", 0.3488, 0, 0.25], ["I", "6b", 0, 0, 0], ["O", "36f", 0.0167, 0.159, 0.4165]], "relaxed_in": "r²SCAN", "before_relaxation": {"source": "a calculated one from the Alexandria database", "space_group": "R-3c", "cell": {"a": 10.41, "c": 13.217}, "sites": [["K", "6a", 0, 0, 0.25], ["K", "18e", 0.3551, 0, 0.25], ["I", "6b", 0, 0, 0], ["O", "36f", 0.0191, 0.1589, 0.4165]]}}, "notes_on_the_results": {"notes": ["The relaxed crystal is itself among the listed phases, one from Alexandria.", "The magnetic order is undecided, since the lowest states are too close to rank with confidence.", "Any gap is under 0.05 eV. Its Fermi level lies about 0.2 eV below a gap of about 2.9 eV, with 2 holes between them for every 22 atoms."]}, "run_times": {"relaxation_and_ground_state": ["The learned potential PET-MAD, first guess at the structure, which DFT may not use (22 atoms): 12 s on 4 vCPUs (AMD EPYC).", "r²SCAN single point, 41 runs: from 13 s (22 atoms, 54 k-points, light settings) to 4.2 min (22 atoms, 54 k-points, spin-polarised, light settings) on 4 vCPUs, summing to 45 min.", "r²SCAN single point (22 atoms, 108 k-points, spin-polarised): 13 s on 16 vCPUs (Intel Xeon 6975P-C).", "r²SCAN relaxation (22 atoms, 108 k-points, spin-polarised, 6 steps): 17 s on 16 vCPUs (AMD EPYC).", "r²SCAN single point with band energies, 2 runs (22 atoms, 256 k-points, spin-polarised): 23 s (bands at 27 k-points) and 37 s (bands at 101 k-points) on 16 vCPUs (AMD EPYC).", "r²SCAN single point with density of states (22 atoms, 54 k-points, 432-point k-mesh for the density of states, spin-polarised): 29 s on 16 vCPUs (AMD EPYC).", "r²SCAN+SOC single point with density of states (22 atoms, 54 k-points, 432-point k-mesh for the density of states): 2.6 min on 16 vCPUs (AMD EPYC).", "Together these used 4.2 vCPU-hours."]}}